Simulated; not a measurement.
{"formula": "Bi2I4O13", "space_group": "P2_12_12_1", "property": "the gap and the moments in a hybrid functional", "method": {"name": "a hybrid functional, starting from the crystal as relaxed in r²SCAN", "program": "dft", "settings": {"hybrid": "PBE0"}, "run_in": "PBE0", "as_run": ["The DFT code calculated the crystal as relaxed in r²SCAN, with no atom moved, in PBE0, which has 25% exact exchange at every range, with the rest of exchange and correlation from PBE."], "in_general": "Bands and any moments are made self-consistent in the hybrid from the ground state's magnetic order, with atoms held and without spin–orbit coupling. The less a crystal screens, the more exact exchange it needs. In our tests against 125 nonmagnetic solids' measured gaps, HSE06 was mostly nearer where PBE0 gave under 5 eV, which averaged 0.5 too wide. PBE0 was nearer above. Beyond 6.5 eV both fell short. The DFT code gives the levels and the moments, and our own scripts find the band edges among them.", "caveats": ["Spin–orbit coupling, which is left out, may narrow this gap. In our tests on 266 insulators with bismuth, pooled over methods from PBE and r²SCAN to hybrids and G₀W₀, it took 0.45 eV off the gap in the median, and up to 1.7."]}, "notes": ["The DFT code calculated the crystal as relaxed in r²SCAN, with no atom moved, in PBE0, which has 25% exact exchange at every range, with the rest of exchange and correlation from PBE."], "structure": {"cell": {"a": 5.763, "b": 12.386, "c": 16.952}, "sites": [["Bi", "4a", 0.2115, 0.1535, 0.174], ["Bi", "4a", 0.2317, 0.5127, 0.2031], ["I", "4a", 0.0607, 0.1409, 0.9694], ["I", "4a", 0.1172, 0.5485, 0.9272], ["I", "4a", 0.1839, 0.8286, 0.2368], ["I", "4a", 0.2377, 0.8334, 0.9099], ["O", "4a", 0.0257, 0.0695, 0.3968], ["O", "4a", 0.0384, 0.5076, 0.5588], ["O", "4a", 0.0408, 0.6324, 0.4263], ["O", "4a", 0.0619, 0.1673, 0.5574], ["O", "4a", 0.0787, 0.5358, 0.8203], ["O", "4a", 0.094, 0.9446, 0.5509], ["O", "4a", 0.087, 0.3307, 0.2028], ["O", "4a", 0.0902, 0.8465, 0.8145], ["O", "4a", 0.1012, 0.2897, 0.39], ["O", "4a", 0.0908, 0.9829, 0.2239], ["O", "4a", 0.1068, 0.1528, 0.8147], ["O", "4a", 0.1322, 0.6671, 0.2633], ["O", "4a", 0.1923, 0.717, 0.5606]], "relaxed_in": "r²SCAN", "starting_structure": "a measured one from the Crystallography Open Database"}, "values": {"band_gap_by_PBE0_in_eV": 5.19}, "notes_on_the_results": {"notes": ["Band gap (PBE0): 5.19 eV, direct, at Γ. Spin–orbit coupling, which is left out, may narrow this gap. In our tests on 266 insulators with bismuth, pooled over methods from PBE and r²SCAN to hybrids and G₀W₀, it took 0.45 eV off the gap in the median, and up to 1.7. r²SCAN's own gap is 3.62 eV, and direct."]}, "run_times": {"this_calculation": ["PBE0 single point with band energies (76 atoms, 4 k-points, bands at 7 k-points): 5.4 min on 32 vCPUs (AMD EPYC)."]}}